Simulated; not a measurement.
{"formula": "HgZnCoF6", "space_group": "P-31c", "property": "band gap", "method": {"name": "HSE06, without phonons or spin–orbit coupling, but for the values that name the coupling", "program": "dft", "known_error": "In our tests on 44 magnetic insulators of 3d metals, HSE06 missed the measured gap, mostly an edge of absorption, by 0.7 eV on average, and was usually too wide."}, "notes": ["Whether the gap is direct is judged in the zone of the magnetic cell, which is twice as large as the crystal's primitive cell and folds its bands.", "That is with the moments along c, and is only an estimate, since a magnet's band edges may be other states in the two methods.", "The remaining notes are on the crystal's structure and ground state.", "r²SCAN+U can choose the wrong magnetic order, or give one to a crystal that really has none."], "caution": "The crystal's structure or ground state is in some doubt; see the notes after the results.", "structure": {"cell": {"a": 5.346, "c": 9.62}, "sites": [["Hg", "2b", 0, 0, 0], ["Zn", "2c", "1/3", "2/3", 0.25], ["Co", "2d", "2/3", "1/3", 0.25], ["F", "12i", -0.0017, 0.3549, 0.6383]], "relaxed_in": "r²SCAN+U (U = 2.3 eV on Co)", "starting_structure": "a calculated one from the Alexandria database"}, "values": {"band_gap_eV": 2.49, "gap_type": "direct", "least_direct_gap_eV": 2.49, "band_gap_with_spin_orbit_eV": 2.49, "sizes_of_the_largest_moments_within_atomic_spheres_μB": {"Co": 2.66}}, "ground_state": {"method": "r²SCAN+U", "program": "dft", "energy_above_hull_meV_per_atom": 26, "band_gap_eV": 1.58, "band_gap_with_spin_orbit_eV": 1.57, "magnetic_order": "antiferromagnetic", "kind_of_order_is_decided_in_this_method": false}, "notes_on_the_results": {"notes": ["Spin–orbit coupling doesn't change the gap in r²SCAN+U on this structure, and so is taken not to change HSE06's.", "The remaining notes are on the crystal's structure and ground state.", "The magnetic order is undecided, since the lowest states are too close to rank with confidence."]}, "run_times": {"this_property": ["HSE06 single point with band energies (36 atoms, 16 k-points, bands at 5 k-points, spin-polarised): 2.1 min on 32 vCPUs (Intel Xeon)."]}}